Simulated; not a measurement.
{"formula": "Cd2OTe", "space_group": "I-42d", "property": "infrared spectrum", "method": {"name": "r²SCAN, from the harmonic vibrations at Γ and the Born charges", "program": "dft", "known_error": "In our tests of r²SCAN on 200 measured infrared and Raman lines of 41 crystals, half of the frequencies were within 1.6% and nine in ten within 7%, soft ones worst, but no intensity was compared with a measurement."}, "notes": ["By symmetry, the optical modes are A1 + 3B1, seen in Raman spectra alone; 3B2 + 6E, seen in both Raman and infrared spectra; and 2A2, seen in neither.", "Only a few kinds of bond are examined in naming a mode's motion, so it may also stretch others.", "The lines are at their harmonic, transverse frequencies. Stability away from Γ wasn't calculated. Intensities are areas, averaged over directions and for a mole of the formula as it's written. A relative one has the largest as 100, and is null where symmetry forbids the line. Brackets give the direction of the field that is absorbed. Only the main shares of the kinetic energy are given.", "The remaining notes are on the crystal's structure and ground state.", "The gap of an oxide of Zn, Cd, In or tetravalent Sn in r²SCAN is often half the real one."], "caution": "Some of these results are doubtful; see the notes after them.", "structure": {"cell": {"a": 5.796, "c": 11.328}, "sites": [["Cd", "8d", 0.1557, 0.25, 0.125], ["O", "4a", 0, 0, 0], ["Te", "4b", 0, 0, 0.5]], "relaxed_in": "r²SCAN", "starting_structure": "a calculated one from the Alexandria database"}, "values": {"infrared_active_lines": 9, "strongest_line_cm-1": null}, "ground_state": {"method": "r²SCAN", "program": "dft", "energy_above_hull_meV_per_atom": 125, "magnetic_order": "none"}, "notes_on_the_results": {"notes": ["In r²SCAN the gap is only 0.07 eV, under our limit of 0.1 eV, below which the response to a field may not be converged. So the spectrum's numbers are only as calculated, and none but the number of lines counts as a value.", "The Born charges, as means over directions and each element's atoms, are 2.55 for Cd, −3.12 for O and −1.98 for Te.", "The highest longitudinal wave lies at 428 cm⁻¹.", "Spin–orbit coupling closes the gap in r²SCAN, so these values, which leave it out, may be far off.", "The remaining notes are on the crystal's structure and ground state.", "Spin–orbit coupling takes the ground state's density of states at the Fermi level from 0.00 to 0.05 per eV per atom."]}, "run_times": {"this_property": ["r²SCAN DFPT Γ-point phonons, permittivity and Born charges with their ground state (8 atoms, 200 k-points, 11×11×11 k-mesh for the density and further k-points of its own for the field's response): 83 s on 16 vCPUs (AMD EPYC)."]}}